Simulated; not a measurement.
{"step": "SiH2CH3* → CH3* + SiH2*", "face": "Ti₅Si₃(0001)", "about": "Part of a network of reactions for the thermal atomic layer deposition of Ti5Si3 on itself. The slab was cut from the crystal at rev-vdW-DF2's lattice (a = 7.444, c = 5.105 Å), and is 7.7 Å thick, with its lowest 53% of atoms held and Si and Ti outermost. In rev-vdW-DF2 it had the lowest surface energy of 13 endings of 3 low-index faces that aren't polar, each in its smallest cell, at chemical potentials midway between those of the film's equilibria with its two neighbouring solids. It's a magnet in rev-vdW-DF2, with up to 0.3 μB on an atom, and the learned potentials that proposed its structures take no spin. In rev-vdW-DF2's tests of this slab with Cl, CO and an adatom, a finer k-mesh than the energies' moved an energy of adsorption by up to 0.005 eV (0.2%), and more held layers by 0.08 eV (3.8%), where the percentages are of those energies' mean size. The moments lie in the slab's held underside, and the calculated crystal has none. They vary by a few μB a cell with the method and the k-mesh, at little cost in energy. r²SCAN+rVV10 would make the clean slab a stronger magnet, and 10 meV an atom lower than without spin, but that state isn't used.", "method": "Plane-wave PAW DFT in our DFT code. rev-vdW-DF2 made the structures and vibrations, from starts that learned potentials proposed, and r²SCAN+rVV10, optB88-vdW and RPBE are single points on those structures. optB88-vdW is close kin to rev-vdW-DF2, so their agreement shows little, and RPBE has no dispersion, so it binds large fragments too weakly. A star marks what is adsorbed. Each fragment is alone in its cell on a clean face, where a film that grows is crowded and rough. Energies are electronic, with no zero-point energy unless they say so. The slab is Ti54Si36, with its lowest 48 atoms held, in a cell of 1.44 nm² by 25 Å, with a dipole correction. Its k-mesh is 2×2 shifted for structures and 3×3 shifted for energies, which are extrapolated from a Gaussian smearing of 0.2 eV. Each energy had a search for lower electronic states. rev-vdW-DF2's also tested for a magnet, and the other methods have spin only where it found one. Wavenumbers are with the slab held still, so by the reduced mass the stretch of a bond to one of its atoms is too low, by up to about half where that atom is much the lighter. Reactants and products are each at their lowest found, and apart, from runs that aren't among those timed here. Atoms count as bonded within 1.22 times the sum of their covalent radii plus 0.1 Å, and hollows of different stacking aren't told apart.", "search": "The learned potential PET-MAD began 18 scans and 40 guesses with the bonds half made, and refined the lowest, which it also tried at 24 other places. Another learned potential climbed from 32 copies of the lowest tops. DFT tried 3 of the lowest paths, and a lower one may exist. Moves between sites and conformers are taken to be faster than the step. One calculator jumped between all these structures, which is the likely cause of any warning on its trajectory's energy.", "known_errors": ["Against 15 barriers of small molecules on Ru, Rh, Ir and NiAl, derived from measurements (three are those of functionals that match molecular beams, one of them RPBE), the mean absolute error was 0.41 eV (46% of the mean size) in rev-vdW-DF2, 0.50 (55%) in r²SCAN+rVV10, 0.35 (39%) in optB88-vdW and 0.16 (18%) in RPBE. On average rev-vdW-DF2 put the 7 from the gas 0.56 eV (77%) too low, the 5 splittings on the surface 0.29 eV (31%) too low and the 3 recombinations 0.28 eV (22%) too high. In rev-vdW-DF2, 29 differences between them of over 0.2 eV (0.87 on average) were 58% off, and 86% had the right sign. So rev-vdW-DF2 missed our pass mark (0.2 eV and 25%, with differences under 50% off and 85% right in sign). RPBE met it. Trends between faces are barely tested. No measured case had a halogen, a precursor or a large ligand, or was on Mo or a silicide.", "A random 162 steps were searched again on PET-MAD alone, about three times as hard and from another seed. In rev-vdW-DF2 its top was over 0.1 eV lower (about 14% of a typical barrier) in 24, and that much higher in 11. Only 10 of the lower ones were converged saddles that lead to the products, and those were at most 0.5 eV lower.", "As a test of the program alone, VASP made r²SCAN+rVV10 single points on the same structures for 1099 steps of smaller fragments without spin. Its barriers differed from our DFT code's by a mean 0.004 eV (0.6% of their mean size), and by at most 0.03."], "outcome": "The top is a saddle that was converged on DFT's forces, with a negative curvature along its mode. DFT relaxations from its two sides gave the structures before and after it. Those could stop at 0.05 eV/Å, so either may be a shelf and no true minimum.", "top_above_the_reactants_eV": {"rev-vdW-DF2": 1.48, "r²SCAN+rVV10": 1.6, "optB88-vdW": 1.46, "RPBE": 1.49, "range": "0.14 eV, 9% of their mean size (0.14 eV without RPBE)"}, "reaction_energy_eV": {"rev-vdW-DF2": -0.19, "r²SCAN+rVV10": -0.15, "optB88-vdW": -0.14, "RPBE": 0.09, "range": "0.28 eV, 196% of their mean size (0.05 eV without RPBE)", "signs": "differ, but only by RPBE's"}, "rates": {"about": "By transition-state theory, at kT/h over the highest in free energy of the top and the two sides, with no tunnelling, diffusion or count of equivalent paths. Where two fragments meet, a constant is per site, and is to be multiplied by both coverages. The adsorbate's atoms vibrate harmonically on a rigid slab, with imaginary modes and those under 50 cm⁻¹ raised to that, which understates the entropy of what is loosely bound.", "°C": [200, 300, 400], "forward": {"rev-vdW-DF2_zero_point_change_to_the_top_eV": -0.1, "rev-vdW-DF2_prefactor_over_the_top_at_300_°C_per_s": "3.3e+13", "log10_rate_constant_per_s": {"rev-vdW-DF2": [-1.3, 1.4, 3.3], "r²SCAN+rVV10": [-2.5, 0.4, 2.4], "optB88-vdW": [-1.1, 1.6, 3.4], "RPBE": [-1.4, 1.3, 3.2], "range": [1.4, 1.2, 1.0], "range_without_RPBE": [1.4, 1.2, 1.0]}}, "backward": {"rev-vdW-DF2_zero_point_change_to_the_top_eV": -0.04, "rev-vdW-DF2_prefactor_over_the_top_at_300_°C_per_s": "1.5e+14", "log10_rate_constant_per_s": {"rev-vdW-DF2": [-3.4, -0.2, 2.0], "r²SCAN+rVV10": [-4.2, -0.9, 1.5], "optB88-vdW": [-2.6, 0.4, 2.6], "RPBE": [-0.4, 2.2, 4.1], "range": [3.8, 3.1, 2.6], "range_without_RPBE": [1.6, 1.3, 1.1]}}}, "in_rev-vdW-DF2": {"apart": {"SiH2CH3*": "Si to 3 Ti; H to 1 Ti (×2)", "CH3*": "C to 3 Ti", "SiH2*": "Si to 3 Ti; H to 1 Ti (×2)"}, "along_the_path": {"before": {"eV_against_the_top_on_the_structures_mesh": -1.48, "parting_C1–Si5_Å": 1.9, "bonded": "Si to 3 Ti; H to 1 Ti (×2)"}, "top": {"eV_against_the_top_on_the_structures_mesh": 0.0, "parting_C1–Si5_Å": 3.47, "bonded": "C to 1 Ti; Si to 1 Si and 3 Ti; H to 1 Ti"}, "after": {"eV_against_the_top_on_the_structures_mesh": -0.17, "parting_C1–Si5_Å": 3.73, "bonded": "C to 1 Si and 1 Ti; H to 1 Ti (×2); Si to 3 Ti"}}, "at_the_top": {"bonds_to_the_slab_Å": {"C1–Ti(s)": [2.14], "Si5–Ti(s)": [2.5, 2.51, 2.96], "Si5–Si(s)": [2.71], "H7–Ti(s)": [1.9]}, "own_bonds_Å": {"C1–H2": 1.11, "C1–H3": 1.11, "C1–H4": 1.1, "Si5–H6": 1.5, "Si5–H7": 1.59}, "bader_charge_e": -1.07, "bader_charges_e": {"C1": -0.46, "H2": 0.0, "H3": -0.0, "H4": 0.01, "Si5": 0.64, "H6": -0.62, "H7": -0.65}, "work_function_eV": {"clean": 4.54, "with_it": 4.55}, "d_band_centre_of_the_bonded_atoms_when_clean_eV": 0.95, "moment_of_the_cell_μB": {"clean": 2.07, "with_it": 0.78}, "largest_move_of_a_slab_atom_Å": 0.31, "wavenumbers_cm-1": "34i 86 112 148 214 273 291 390 420 467 522 548 1081 1296 1330 1366 1615 2078 2849 2932 3010", "structure_Å": "C1 0.00 0.00 2.04; H2 -0.91 0.51 2.42; H3 0.91 0.54 2.38; H4 0.03 -1.00 2.50; Si5 -0.02 3.44 1.63; H6 -0.21 3.45 3.13; H7 1.53 3.80 1.70; Ti(s) -0.03 0.91 0.10; Ti(s) -1.68 3.68 -0.21; Ti(s) 1.69 3.68 -0.19; Si(s) -0.04 5.63 0.03"}}, "doubts": ["Some of these results are doubtful; see the notes after them."], "notes_on_the_results": {"doubts": ["SiH2CH3* has no spin in r²SCAN+rVV10, which would make the slab a stronger magnet. Its energy includes rev-vdW-DF2's change with spin less the clean slab's, of -0.01 eV.", "SiH2CH3* had the program's warning on its electronic state: unconfirmed state.", "CH3* has no spin in r²SCAN+rVV10, which would make the slab a stronger magnet. Its energy includes rev-vdW-DF2's change with spin less the clean slab's, of -0.03 eV.", "CH3* had the program's warning on its electronic state: unconfirmed state.", "SiH2* has no spin in r²SCAN+rVV10, which would make the slab a stronger magnet. Its energy includes rev-vdW-DF2's change with spin less the clean slab's, of -0.01 eV.", "SiH2* had the program's warning on its electronic state: unconfirmed state.", "The top has no spin in r²SCAN+rVV10, which would make the slab a stronger magnet. Its energy includes rev-vdW-DF2's change with spin less the clean slab's, of -0.01 eV.", "The top had the program's warning on its electronic state: unconfirmed state."]}, "run_times": ["a search for a fragment's poses with the learned potential PET-MAD (97 atoms): 226 s on 16 vCPUs (AMD EPYC).", "a search for a step's saddles with the learned potential PET-MAD (97 atoms): 2,577 s on 16 vCPUs (AMD EPYC).", "rev-vdW-DF2 search for a saddle and its ends in our DFT code, with the learned potential PET-MAD choosing the steps, 2 runs (97 atoms): 2,810 to 25,116 s each on 16 vCPUs (AMD EPYC, Intel Xeon).", "rev-vdW-DF2 relaxation of a slab in our DFT code (90 atoms): 360 s on 16 vCPUs (AMD EPYC).", "rev-vdW-DF2 single point on a slab in our DFT code, with a search for lower electronic states, 5 runs (90 to 97 atoms): 38 to 9,352 s each on 16 vCPUs (AMD EPYC, Intel Xeon).", "r²SCAN+rVV10 single point on a slab in our DFT code, with a search for lower electronic states, 2 runs (90 to 97 atoms): 193 to 334 s each on 16 vCPUs (AMD EPYC, Intel Xeon).", "optB88-vdW single point on a slab in our DFT code, with a search for lower electronic states, 2 runs (90 to 97 atoms): 889 to 3,889 s each on 16 vCPUs (AMD EPYC, Intel Xeon).", "RPBE single point on a slab in our DFT code, with a search for lower electronic states, 2 runs (90 to 97 atoms): 955 to 1,175 s each on 16 vCPUs (AMD EPYC).", "searches for saddles and their ends with a learned potential, and not DFT (97 atoms): 33 s on one shared H100.", "rev-vdW-DF2 force constants of an adsorbate by finite differences in our DFT code, 2 runs (97 atoms): 735 to 998 s each on 16 vCPUs (AMD EPYC)."]}